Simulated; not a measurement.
{"formula": "RhV4S8", "space_group": "P-1", "property": "orbital make-up of the electronic states", "method": {"name": "r²SCAN, with Löwdin's projections of the states", "program": "our DFT code", "known_error": "In our tests on 61 crystals, our DFT code and VASP agreed within 0.05 eV on a centre and 1 point on a share nine times in ten, but another choice of orbitals often changes a share by 10 to 60% of itself, and typically moves a centre by 0.1 eV, or by 0.3 for an early metal's d and 0.7 for a metal's p."}, "notes": ["Our DFT code projects the states on free atoms' orbitals, made orthogonal by Löwdin's method, and our own script averages over energy, so counts and shares are approximate.", "A shell's centre is the mean energy of the middle 80% of its filled states, over all its element's atoms, and its marks are the means around their 10% and 90% points. Its count includes its share of the bonds, so a formally empty shell has one too.", "Energies are from the Fermi level, and states are counted down to −12 eV, or −17 for V 3d and S 3p. A shell may have gaps between its marks, so its centre is a mean and needn't be a level. Weight in a distant band can pull a mark far out, and the centre too.", "Densities of states are of both spins, and are converged to about 5%, except beside narrow peaks and in dips. Those at the Fermi level are averaged over about 0.1 eV, so beside a steep edge they take in its tail.", "The rest of the states lies in shells that aren't named, such as most elements' outer s, or in no orbital, as between the atoms. Most metals' empty p shells aren't projected on, so their neighbours' counts and shares take in part of that weight.", "The remaining notes are on the crystal's structure and ground state.", "r²SCAN can give a metal moments that are too large, or that the real one lacks, and can choose the wrong order."], "caution": "The crystal's structure or ground state is in some doubt; see the notes after the results.", "values": {"filled_shells": {"Rh 4d": {"electrons_per_atom": 7.8, "centre_eV": -3.33, "lower_mark_eV": -5.7, "upper_mark_eV": -1.2}, "V 3d": {"electrons_per_atom": 3.7, "centre_eV": -2.45, "lower_mark_eV": -6.4, "upper_mark_eV": -0.4}, "S 3p": {"electrons_per_atom": 4.5, "centre_eV": -3.72, "lower_mark_eV": -5.8, "upper_mark_eV": -1.5}}, "states_at_the_fermi_level_per_eV_per_atom": 0.15, "mean_states_per_eV_per_atom_in_ranges_from_the_fermi_level": {"−1.5 to 0 eV": 0.54, "−0.3 to 0 eV": 0.44, "0 to 0.3 eV": 0.27, "0 to 1.5 eV": 0.57}, "shares_at_the_fermi_level_percent": {"V 3d": 66, "S 3p": 21, "Rh 4d": 9, "the rest": 4}, "states_at_the_fermi_level_per_eV_per_atom_of_its_element": {"Rh 4d": 0.17, "V 3d": 0.33, "S 3p": 0.052}}, "structure": {"cell": {"a": 6.446, "b": 6.558, "c": 6.759, "alpha": 104.55, "beta": 106.05, "gamma": 116.4}, "sites": [["Rh", "1a", 0, 0, 0], ["V", "2i", 0.2121, 0.7058, 0.4834], ["V", "2i", 0.2365, 0.7217, 0.9772], ["S", "2i", 0.2138, 0.4492, 0.1692], ["S", "2i", 0.2186, 0.4478, 0.6657], ["S", "2i", 0.2856, 0.027, 0.8274], ["S", "2i", 0.3049, 0.0186, 0.3218]], "relaxed_in": "r²SCAN", "starting_structure": "a calculated one from the Alexandria database"}, "ground_state": {"method": "r²SCAN", "program": "our DFT code", "energy_above_hull_meV_per_atom": 18, "magnetic_order": "antiferromagnetic"}, "notes_on_the_results": {"notes": ["Within 1.5 eV of the Fermi level the density of states, per eV and atom and averaged over about 0.1 eV, is highest (0.87) at +0.95 eV. Within 1.5 eV of the Fermi level it is lowest (0.14) at +0.05 eV.", "The remaining notes are on the crystal's structure and ground state.", "The crystal's relaxation began in space group C2/m with 13 atoms in the primitive cell, and didn't keep that symmetry.", "The ground state's bands, in r²SCAN, touch or overlap only slightly, and that functional can close a real gap."]}, "run_times": {"this_property": ["Our DFT code, r²SCAN single point with density of states (26 atoms, 144 k-points, 770-point k-mesh for the density of states, spin-polarised): 3.9 min on 16 vCPUs (AMD EPYC)."]}}